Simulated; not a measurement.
{"formula": "Mg8NiZn2", "space_group": "C2/m", "property": "orbital make-up of the electronic states", "method": {"name": "r²SCAN, with Löwdin's projections of the states", "program": "our DFT code", "known_error": "In our tests on 61 crystals, our DFT code and VASP agreed within 0.05 eV on a centre and 1 point on a share nine times in ten, but another choice of orbitals often changes a share by 10 to 60% of itself, and typically moves a centre by 0.1 eV, or by 0.3 for an early metal's d and 0.7 for a metal's p."}, "notes": ["Our DFT code projects the states on free atoms' orbitals, made orthogonal by Löwdin's method, and our own script averages over energy, so counts and shares are approximate.", "A shell's centre is the mean energy of the middle 80% of its filled states, over all its element's atoms, and its marks are the means around their 10% and 90% points. Its count includes its share of the bonds, so a formally empty shell has one too.", "In our tests against measurement (in arXiv:1505.05245 and arXiv:2007.11150), r²SCAN put the d states of Zn and Cd 1.6 to 3.2 eV too high.", "Energies are from the Fermi level, and states are counted down to −12 eV, or −17 for Zn 3d. A shell may have gaps between its marks, so its centre is a mean and needn't be a level. Weight in a distant band can pull a mark far out, and the centre too.", "Densities of states are of both spins, and are converged to about 5%, except beside narrow peaks and in dips. Those at the Fermi level are averaged over about 0.1 eV, so beside a steep edge they take in its tail."], "caution": "Some of these results are doubtful; see the notes after them.", "values": {"filled_shells": {"Ni 3d": {"electrons_per_atom": 9.2, "centre_eV": -1.53, "lower_mark_eV": -2.1, "upper_mark_eV": -0.9}, "Zn 3d": {"electrons_per_atom": 10.0, "centre_eV": -7.54, "lower_mark_eV": -7.6, "upper_mark_eV": -7.5}}, "states_at_the_fermi_level_per_eV_per_atom": 0.32, "mean_states_per_eV_per_atom_in_ranges_from_the_fermi_level": {"−1.5 to 0 eV": 0.57, "−0.3 to 0 eV": 0.35, "0 to 0.3 eV": 0.31, "0 to 1.5 eV": 0.33}, "shares_at_the_fermi_level_percent": {"Ni 3d": 9, "the rest": 90}, "states_at_the_fermi_level_per_eV_per_atom_of_its_element": {"Ni 3d": 0.33, "Zn 3d": 0.003}}, "structure": {"cell": {"a": 15.233, "b": 4.597, "c": 6.493, "beta": 112.84}, "sites": [["Mg", "4i", 0.102, 0, 0.4258], ["Mg", "4i", 0.1574, 0, 0.9292], ["Mg", "4i", 0.3124, 0, 0.7441], ["Mg", "4i", 0.4813, 0, 0.2149], ["Ni", "2a", 0, 0, 0], ["Zn", "4i", 0.3192, 0, 0.3214]], "relaxed_in": "r²SCAN", "starting_structure": "a calculated one from the Alexandria database"}, "ground_state": {"method": "r²SCAN", "program": "our DFT code", "energy_above_hull_meV_per_atom": 66, "magnetic_order": "none"}, "notes_on_the_results": {"notes": ["Within 1.5 eV of the Fermi level the density of states, per eV and atom and averaged over about 0.1 eV, is highest (1.36) at the lower end of that range. Within 1.5 eV of the Fermi level it is lowest (0.31) at +0.10 eV.", "The rest of the states lies in shells that aren't named, such as most elements' outer s, or in no orbital, as between the atoms. At the Fermi level it is so large that the named shells are a poor description. Most metals' empty p shells aren't projected on, so their neighbours' counts and shares take in part of that weight."]}, "run_times": {"this_property": ["Our DFT code, r²SCAN single point with density of states (11 atoms, 384 k-points, 2,475-point k-mesh for the density of states): 42 s on 16 vCPUs (AMD EPYC)."]}}